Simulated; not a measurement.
{"formula": "KCaPuBr6", "space_group": "P-31c", "property": "effective masses", "method": {"name": "r²SCAN+rVV10 without spin–orbit coupling or phonons, as the bare bands' conductivity masses, averaged over each edge's carriers at 300 K", "program": "The DFT code and BoltzTraP2 26.3.1"}, "notes": ["A carrier's mass is the harmonic mean over directions.", "The distance to the next band is the least at one k-point, among the states within 0.1 eV of the edge.", "The masses are averaged over magnetic domains.", "The moments are held in their order, which a real crystal may have lost at 300 K. Another order, even of nearly the same energy, can halve or double a heavy mass.", "Values are capped at 50 mₑ. A heavier mass is only rough, and the interpolation's noise can make it far too light.", "In reality an actinide's 5f bands are much changed by spin–orbit coupling and by correlation, which are left out, so the figures for any edge that is made of them are only a rough guide.", "The remaining notes are on the crystal's structure and ground state.", "A partly filled 5f shell has several states in r²SCAN, and a calculation can end in one that is up to 0.1 eV per atom above the lowest, with another gap and another ranking of the magnetic orders.", "r²SCAN puts the filled 5f levels of plutonium too high and the empty ones too low, so the real gap may be much wider than r²SCAN's, as it was by 1.5 to 2 eV in our tests of three dioxides.", "With spin–orbit coupling a gap in r²SCAN+rVV10 is usually too narrow, so it needn't be nearer the real one than the gap without.", "r²SCAN+rVV10 can choose the wrong magnetic order, or give one to a crystal that really has none."], "caution": "Some of these results are doubtful; see the notes after them.", "structure": {"cell": {"a": 7.458, "c": 13.531}, "sites": [["K", "2b", 0, 0, 0], ["Ca", "2c", "1/3", "2/3", 0.25], ["Pu", "2d", "2/3", "1/3", 0.25], ["Br", "12i", 0.0005, 0.3653, 0.6298]], "relaxed_in": "r²SCAN+rVV10", "starting_structure": "a calculated one from the Alexandria database"}, "values": {"electron_mass_mₑ": "over 50", "electron_masses_by_direction_mₑ": {"in the ab plane": "over 50", "along c": "over 50"}, "electron_density_of_states_mass_mₑ": 21, "effective_density_of_conduction_states_at_300_K_per_cm3": 2.4e+21, "distance_to_the_next_conduction_band_of_its_spin_eV": 0.0, "hole_mass_mₑ": "over 50", "hole_masses_by_direction_mₑ": {"in the ab plane": "over 50", "along c": "over 50"}, "hole_density_of_states_mass_mₑ": 24, "effective_density_of_valence_states_at_300_K_per_cm3": 3e+21, "distance_to_the_next_valence_band_of_its_spin_eV": 0.0}, "ground_state": {"method": "r²SCAN+rVV10", "program": "dft", "energy_above_hull_meV_per_atom": 31, "magnetic_order": "antiferromagnetic"}, "notes_on_the_results": {"notes": ["Electrons: 110 mₑ in the ab plane and 2000 along c, with a harmonic mean of 160. Their density-of-states mass, with all bands and valleys, is 20.9 mₑ. Two bands of one spin meet at the edge, to within 5 meV.", "Holes: 97000 mₑ in the ab plane and over 100000 along c, with a harmonic mean of over 100000. Their density-of-states mass, with all bands and valleys, is 24.2 mₑ. Two bands of one spin meet at the edge, to within 5 meV.", "The gap of these bands, 1.11 eV, is well under HSE06's, 3.60, so their edges may be other states than the real ones, or have other shapes.", "The magnetic cell is twice as large as the crystal's primitive cell. That folds the bands, so the next band can be the same one, brought from another wavevector.", "The remaining notes are on the crystal's structure and ground state.", "The ground state's moments on plutonium are the spins alone, without the orbital moments that spin–orbit coupling brings. The real moments on plutonium, and their order, may be quite different, or they may vanish.", "A distortion to a lower symmetry strains the crystal by up to 0.3% and shifts atoms by up to 0.02 Å, which is averaged out in the structure that is given.", "The ground state's band edges weren't searched for again with spin–orbit coupling, so its gap with that may be too wide."], "on_the_method": {"known_error": "We have no test on magnets or on bands as narrow as its electrons' and holes', whose masses depend strongly on the functional, and whose real carriers often hop as small polarons."}}, "run_times": {"this_property": ["r²SCAN+rVV10 single point with band energies, 7 runs (36 atoms, 45 k-points, spin-polarised): from 8.2 min (bands at 40 k-points) to 17 min (bands at 160 k-points) on 32 vCPUs (Intel Xeon), summing to 92 min.", "BoltzTraP2, band interpolation and Boltzmann transport (36 atoms, 20 bands, 28 irreducible k-points): 5 s on 4 vCPUs (AMD EPYC).", "Together these used 49 vCPU-hours."]}}